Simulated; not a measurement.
{"formula": "Sc11Nb3O24", "space_group": "P1", "property": "point defect", "of": {"defect": "Mg on Sc's site", "site": ["Sc", "1a", 0.3013, 0.6387, 0.8267]}, "method": {"name": "HSE06 supercell at one k-point, with the atoms held where r²SCAN left them after a search in PBEsol, and corrected for its size", "program": "VASP 6.6.1, with our DFT code for the band gap and the permittivities, and pydefect 0.10.1 for the correction"}, "notes": ["Charges from +1 to −1 were calculated, in a supercell of 228 atoms whose images lie 9.3 Å apart. There, at one mean-value k-point, away from Γ, VASP relaxed eleven defect structures with PBEsol, and then, with r²SCAN, the best at each charge that the defect held. A relaxation stops, often at its first step in the second functional, once it is predicted to gain under 4 meV more in the first or 8 meV in the second, and that gain is counted. One that runs out of steps may have up to 50 meV left. The size correction (after Kumagai and Oba) uses a static permittivity of 24 to 32 by axis. Of three sites it is on the one that is lowest at a charge of −1, by 0.21 and 0.32 eV in PBEsol. Its other charges were started only there, and on another site its levels may differ. Of the 22 sites that Sc has, only three were calculated.", "This Mg has no valence electron left to give once the defect's charge is −1, so at +1 the further holes are on the host's atoms. Only the nearest neighbours are listed, so longer bonds may be left out.", "In such a compound of Nb, HSE06's gap may be too wide as well as too narrow, and the levels' depths err with it.", "The remaining notes are on the crystal's structure and ground state.", "In a wide-gap oxide of Ti, V, Nb, Ta, Mo or W, the gap in r²SCAN is typically 0 to 15% below the measured edge of absorption, by our tests."], "caution": "Some of these results are doubtful; see the notes after them.", "structure": {"cell": {"a": 6.071, "b": 6.115, "c": 23.563, "alpha": 92.93, "beta": 92.93, "gamma": 99.26}, "sites": [["Sc", "1a", 0, 0, 0], ["Sc", "1a", 0.0055, 0.8263, 0.1546], ["Sc", "1a", 0.0232, 0.6618, 0.3032], ["Sc", "1a", 0.0427, 0.3941, 0.5692], ["Sc", "1a", 0.0479, 0.1536, 0.8674], ["Sc", "1a", 0.2276, 0.7498, 0.687], ["Sc", "1a", 0.234, 0.5146, 0.9823], ["Sc", "1a", 0.2733, 0.8998, 0.5533], ["Sc", "1a", 0.2733, 0.4138, 0.1175], ["Sc", "1a", 0.3013, 0.6387, 0.8267], ["Sc", "1a", 0.477, 0.0064, 0.9364], ["Sc", "1a", 0.4869, 0.7766, 0.2312], ["Sc", "1a", 0.5118, 0.5088, 0.4986], ["Sc", "1a", 0.5145, 0.1569, 0.8043], ["Sc", "1a", 0.5517, 0.6571, 0.3664], ["Sc", "1a", 0.7315, 0.2608, 0.1857], ["Sc", "1a", 0.7381, 0.0229, 0.4815], ["Sc", "1a", 0.7719, 0.4114, 0.0548], ["Sc", "1a", 0.8048, 0.1451, 0.326], ["Sc", "1a", 0.8108, 0.91, 0.6149], ["Sc", "1a", 0.9805, 0.5099, 0.4354], ["Sc", "1a", 0.9827, 0.2716, 0.7312], ["Nb", "1a", 0.2561, 0.2452, 0.2491], ["Nb", "1a", 0.2724, 0.0849, 0.404], ["Nb", "1a", 0.5113, 0.3189, 0.6517], ["Nb", "1a", 0.5437, 0.8928, 0.0755], ["Nb", "1a", 0.7535, 0.7491, 0.7492], ["Nb", "1a", 0.7675, 0.5817, 0.9041], ["O", "1a", 0.0245, 0.6197, 0.7584], ["O", "1a", 0.0499, 0.5076, 0.8791], ["O", "1a", 0.0536, 0.7042, 0.608], ["O", "1a", 0.0845, 0.3039, 0.0453], ["O", "1a", 0.1282, 0.1694, 0.172], ["O", "1a", 0.1532, 0.1177, 0.3217], ["O", "1a", 0.1628, 0.7614, 0.3865], ["O", "1a", 0.1593, 0.8335, 0.2342], ["O", "1a", 0.1938, 0.6028, 0.5061], ["O", "1a", 0.2252, 0.2024, 0.946], ["O", "1a", 0.2327, 0.407, 0.6796], ["O", "1a", 0.2357, 0.3003, 0.7982], ["O", "1a", 0.2945, 0.865, 0.0103], ["O", "1a", 0.2966, 0.9541, 0.8564], ["O", "1a", 0.3054, 0.7625, 0.1238], ["O", "1a", 0.3386, 0.536, 0.2941], ["O", "1a", 0.3734, 0.4078, 0.4135], ["O", "1a", 0.388, 0.0683, 0.4811], ["O", "1a", 0.4028, 0.0089, 0.6422], ["O", "1a", 0.4027, 0.3687, 0.5769], ["O", "1a", 0.4438, 0.8414, 0.7572], ["O", "1a", 0.4663, 0.6496, 0.9218], ["O", "1a", 0.4731, 0.4564, 0.1962], ["O", "1a", 0.4883, 0.555, 0.0481], ["O", "1a", 0.5304, 0.1952, 0.1043], ["O", "1a", 0.5327, 0.1291, 0.2585], ["O", "1a", 0.5559, 0.0115, 0.3788], ["O", "1a", 0.5919, 0.8156, 0.5481], ["O", "1a", 0.6299, 0.6677, 0.6707], ["O", "1a", 0.6456, 0.3273, 0.7331], ["O", "1a", 0.6525, 0.6142, 0.822], ["O", "1a", 0.6539, 0.2591, 0.8876], ["O", "1a", 0.6823, 0.0989, 0.0081], ["O", "1a", 0.6976, 0.9175, 0.1693], ["O", "1a", 0.7291, 0.71, 0.446], ["O", "1a", 0.7413, 0.8057, 0.296], ["O", "1a", 0.791, 0.3635, 0.505], ["O", "1a", 0.8019, 0.4606, 0.3561], ["O", "1a", 0.8102, 0.2613, 0.632], ["O", "1a", 0.8316, 0.0376, 0.7946], ["O", "1a", 0.852, 0.8461, 0.0719], ["O", "1a", 0.8632, 0.9067, 0.9145], ["O", "1a", 0.8897, 0.568, 0.9808], ["O", "1a", 0.9134, 0.488, 0.1365], ["O", "1a", 0.9455, 0.3479, 0.2563], ["O", "1a", 0.9725, 0.1528, 0.421], ["O", "1a", 0.9734, 0.9499, 0.6994], ["O", "1a", 0.998, 0.0534, 0.5482]], "relaxed_in": "r²SCAN", "starting_structure": "a calculated one from the Materials Project"}, "values": {"host_band_gap_eV": 4.52, "stable_charges": [1, -1], "transition_levels": [{"charges": "+1/-1", "above_valence_band_eV": 0.94, "below_conduction_band_eV": 3.58}]}, "ground_state": {"method": "r²SCAN", "program": "our DFT code", "energy_above_hull_meV_per_atom": 12, "magnetic_order": "none"}, "notes_on_the_results": {"notes": ["VASP then ran HSE06 on three of the defect's structures and on the perfect cell, with the atoms held. Those are the states that were stable in r²SCAN or might become so, and the hybrid hasn't tested any other charge. The valence-band top is the perfect cell's highest level, moved by r²SCAN's step from its k-point to the true top, and the gap of 4.5 eV is HSE06's by our DFT code.", "As the Fermi level rises through the gap, the defect's charge goes from +1 to −1. (+1/−1) lies 0.94 eV above the valence-band top and 3.58 eV below the conduction-band bottom. It takes more than one electron at once (negative U), and there the charge 0 lies 0.47 eV higher.", "Counting from the valence-band top, the study from r²SCAN's energies, in the same gap, has (+1/−1) at 0.80 eV.", "At a charge of −1, it has 6 O at 1.99 to 2.27 Å, where Sc had 7 O at 2.02 to 2.40 Å (of which 1 O is now 2.75 Å away). At a charge of +1, it has 6 O at 1.95 to 2.42 Å, where Sc had 7 O at 2.02 to 2.40 Å (of which 1 O is now 2.49 Å away), and lies 0.3 Å off the site, and one O atom has moved 0.9 Å off its site, and two O have formed a bond of 1.50 Å.", "At a charge of +1, HSE06 leaves a force of 0.9 eV/Å, net of any in the perfect cell, on an atom, so that state might gain up to some tenths of an eV by relaxing.", "Another form of this crystal is 4 meV per atom lower, so this one may be unstable to a distortion that this supercell can't hold."], "on_the_method": {"known_error": "Only two deep acceptors' levels were checked, which were 0.06 and 0.13 eV deeper than measured."}}, "run_times": {"this_property": ["Our DFT code, r²SCAN single point (76 atoms, 16 k-points): 23 s on 16 vCPUs (AMD EPYC).", "Our DFT code, HSE06 single point with band energies (76 atoms, 9 k-points, bands at 4 k-points): 12 min on 32 vCPUs (AMD EPYC).", "Our DFT code, r²SCAN single point with band energies (76 atoms, 30 k-points, bands at 4 k-points): 50 s on 16 vCPUs (AMD EPYC).", "Our DFT code, r²SCAN DFPT Γ-point phonons, permittivity and Born charges with their ground state (76 atoms, 16 k-points, further k-points of its own for the field's response): 90 min on 16 vCPUs (AMD EPYC).", "pydefect, finite-size charge corrections, 22 runs: 3 to 11 s each on 4 vCPUs, summing to 1.8 min.", "Its runs, timed or not, include those on the perfect crystal, and the semilocal search for the defect's structures."]}}